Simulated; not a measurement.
{"formula": "CaLa2VO6", "space_group": "P2_1/c", "property": "dielectric response", "method": {"name": "r²SCAN+U (U = 1 eV on V) finite displacements for the vibrations and the Born charges, by forces and Berry phases, and HSE06 perturbation theory for the electronic permittivity, at 0 K, in its magnetic order", "program": "dft", "known_error": "In our tests of this method on magnetic insulators in which HSE06 gave a value, most of them with a U, the electronic permittivity was typically 5% from the measured one (12 crystals, whose mean errors reached 10%), and the static one typically 7% (15, many measured at room temperature, whose mean errors reached 21%)."}, "notes": ["Perturbation theory here doesn't take r²SCAN with spin, so the electronic permittivity is HSE06's, on the same structure.", "The indices and the reflectance, at normal incidence, hold well below the gap and above the vibrations, and the polarisability is by Clausius and Mossotti's relation. A single permittivity is a mean over directions, and the single index and the reflectance follow from the mean electronic permittivity. The principal indices are listed lowest first, and the birefringence is their spread.", "Tensors have x along a and y in the plane of a and b, and a Born tensor is that of the atom at its site's listed position, with a row for each direction of the field. An element's sites are numbered in the structure's order.", "The listed frequencies are harmonic, at Γ and transverse, with each degenerate set given once. Stability away from Γ wasn't calculated.", "The remaining notes are on the crystal's structure and ground state.", "r²SCAN+U can choose the wrong magnetic order, or give one to a crystal that really has none.", "A U can give moments to a compound with one d electron that really has none, as it does the metal SrVO₃, and VO₂, whose ions really pair."], "caution": "Some of these results are doubtful; see the notes after them.", "structure": {"cell": {"a": 5.637, "b": 5.831, "c": 9.848, "beta": 124.14}, "sites": [["Ca", "2a", 0, 0, 0], ["La", "4e", 0.2615, 0.0524, 0.7503], ["V", "2d", 0.5, 0, 0.5], ["O", "4e", 0.165, 0.0407, 0.2699], ["O", "4e", 0.2751, 0.6778, 0.0469], ["O", "4e", 0.3808, 0.2186, 0.062]], "relaxed_in": "r²SCAN+U (U = 1 eV on V)", "starting_structure": "a calculated one from the Alexandria database"}, "values": {"static_permittivity": 28.4, "electronic_permittivity": 4.49, "ionic_permittivity": 23.9, "refractive_index": 2.12, "principal_refractive_indices": [2.074, 2.121, 2.158], "birefringence": 0.084, "reflectance_below_the_gap": 0.129, "electronic_polarisability_Å3_per_formula_unit": 17.2, "static_permittivity_tensor": [[32.0, 0, -2.1], [0, 26.2, 0], [-2.1, 0, 27.0]], "electronic_permittivity_tensor": [[4.64, 0, -0.08], [0, 4.5, 0], [-0.08, 0, 4.32]], "born_charges_e": [{"site": "Ca", "mean": 2.73, "tensor": [[2.78, -0.23, 0.22], [0.01, 2.75, 0.14], [-0.08, 0.22, 2.66]]}, {"site": "La", "mean": 4.2, "tensor": [[4.45, -0.44, -0.22], [-0.03, 4.28, -0.04], [0.1, 0.26, 3.88]]}, {"site": "V", "mean": 5.0, "tensor": [[5.51, 0.56, -0.02], [0.1, 4.88, -0.33], [-0.71, -0.06, 4.61]]}, {"site": "O1", "mean": -2.68, "tensor": [[-2.77, -0.43, -0.53], [-0.43, -2.22, 0.3], [-0.48, 0.21, -3.04]]}, {"site": "O2", "mean": -2.74, "tensor": [[-3.37, 0.66, 0.39], [0.64, -2.6, -0.18], [0.47, -0.08, -2.24]]}, {"site": "O3", "mean": -2.65, "tensor": [[-2.45, -0.28, 0.26], [-0.34, -3.28, 0.58], [0.31, 0.56, -2.23]]}], "infrared_active_frequencies_cm-1": [86, 99, 99, 140, 154, 156, 167, 167, 187, 232, 233, 250, 263, 278, 286, 294, 297, 313, 321, 335, 360, 362, 367, 383, 417, 446, 450, 466, 470, 477, 487, 512, 537], "permittivity_that_each_adds": [0.0, 0.23, 0.48, 3.7, 5.44, 0.65, 0.74, 2.3, 0.26, 1.2, 0.17, 0.84, 0.77, 0.65, 0.78, 0.67, 0.12, 0.11, 0.25, 0.0, 0.96, 1.03, 0.76, 0.75, 0.21, 0.04, 0.01, 0.14, 0.15, 0.11, 0.1, 0.27, 0.0], "other_optical_frequencies_cm-1": [95, 101, 117, 129, 131, 151, 179, 195, 234, 236, 282, 295, 337, 355, 402, 415, 416, 456, 468, 476, 494, 561, 672, 675], "highest_polar_longitudinal_frequency_cm-1": 691}, "ground_state": {"method": "r²SCAN+U", "program": "dft", "energy_above_hull_meV_per_atom": 25, "magnetic_order": "ferromagnetic", "kind_of_order_is_decided_in_this_method": false}, "notes_on_the_results": {"notes": ["Of the 23.9 that the ions add to the mean permittivity, 5.44 comes from the vibration at 154 cm⁻¹ (kinetic energy 53% O, 32% La and 11% V), 3.70 from that at 140 cm⁻¹ (58% O, 25% La and 15% V) and 2.30 from that at 167 cm⁻¹ (38% O, 28% La, 21% V and 14% Ca). The lowest vibration that adds 0.1 or more is at 99 cm⁻¹ (82% La), and adds 0.23. The polar vibrations' mean frequency, weighted by what each adds and taken over inverse squares, is 179 cm⁻¹.", "The lowest optical vibration's kinetic energy is 88% La, and the highest one's 100% O.", "Where the gap without exact exchange is narrow or closed, as it is here, HSE06's electronic permittivity can be far off.", "The structure's symmetry forbids piezoelectricity.", "For comparison, the crystal was relaxed again and calculated wholly in PBEsol, with a U of 2.4 eV on V. Its volume there is 1.9% smaller. Its gap on the k-mesh is then 1.10 eV. That gives a mean electronic permittivity of 5.37 and a static one of 29.1, with the lowest vibration at 84 cm⁻¹. That relaxation, and any run in PBEsol with phonons or Berry phases, count in this record's times, but not in its values.", "The remaining notes are on the crystal's structure and ground state.", "The magnetic order is undecided, since the lowest states are too close to rank with confidence.", "The gap depends on the order: in r²SCAN+U and on the same k-points, another state, with opposed spins and no net moment, has a gap that is 0.20 eV wider."]}, "run_times": {"this_property": ["r²SCAN+U finite-difference Γ-point phonons with their ground state (20 atoms, 90 k-points, spin-polarised): 17 min on 16 vCPUs (Intel Xeon).", "r²SCAN+U single point with Berry-phase polarisation, 31 runs (20 atoms, 245 k-points, spin-polarised): 21 s to 2.3 min each on 16 vCPUs (AMD EPYC), summing to 53 min.", "HSE06 single point (20 atoms, 36 k-points, spin-polarised): 8.5 min on 16 vCPUs (AMD EPYC).", "HSE06 DFPT permittivity and Born charges with their ground state (20 atoms, 36 k-points, further k-points of its own for the field's response, spin-polarised): 6.0 min on 32 vCPUs (Intel Xeon).", "PBEsol+U single point, 4 runs (20 atoms, spin-polarised): from 13 s (24 k-points, light settings) to 28 s (36 k-points) on 4 vCPUs (AMD EPYC), summing to 76 s.", "PBEsol+U single point (20 atoms, 150 k-points, spin-polarised): 21 s on 16 vCPUs (AMD EPYC).", "PBEsol+U search for the lowest filling of the orbitals, 2 runs (20 atoms, 12 k-points, spin-polarised, light settings): 13 s to 2.3 min each on 4 vCPUs (AMD EPYC).", "PBEsol+U relaxation (20 atoms, 36 k-points, spin-polarised, 6 steps): 15 s on 16 vCPUs (Intel Xeon).", "PBEsol+U single point with band energies, 2 runs (20 atoms, 150 k-points, spin-polarised): 15 s (bands at 20 k-points) and 28 s (bands at 98 k-points) on 16 vCPUs (AMD EPYC).", "PBEsol+U DFPT Γ-point phonons, permittivity and Born charges with their ground state (20 atoms, 96 k-points, further k-points of its own for the field's response, spin-polarised): 4.0 min on 16 vCPUs (AMD EPYC).", "Together these used 26 vCPU-hours."]}}